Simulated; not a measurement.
{"formula": "ScZrGe", "space_group": "P4/nmm", "property": "optical response and colour of a metal", "method": {"name": "r²SCAN", "program": "dft", "known_error": "In our tests on 21 metals, its reflectance near 633 nm missed the measured one by 4 percentage points in the median, but by 19 to 28 in copper, TiN and AuAl₂, and in an earlier test by 38 in VN."}, "notes": ["The spectrum is that of independent particles, without local fields or spin–orbit coupling. The free electrons' damping isn't calculated, but taken as 0.1 eV. The transitions between bands are smeared by 0.1 eV, and their lifetimes, which would smooth peaks and dips, are left out.", "A reflectance is a flat surface's at normal incidence, and the colour is that of its mirror reflection in daylight. They and ε are means over polarisations. The film is free-standing and has that mean ε, and the sunlight is AM1.5G. The sphere is far smaller than the wavelength, and a value for a range is a mean over photon energy. The dip is the lowest clear local minimum from 390 to 750 nm, and its place is only rough.", "The lowest plasmon is taken as the first energy at which ε₁ rises through zero with an ε₂ under 2, or under 5 if that zero is sharp. The strongest peak of energy loss can lie far higher. Over 8 eV ε₁ often grazes zero, so the plasmon can be many eV wide, and another zero could have counted. Its energy hasn't been tested against measurement."], "structure": {"origin_choice": 2, "cell": {"a": 4.071, "c": 7.548}, "sites": [["Sc", "2c", 0.25, 0.25, 0.3488], ["Zr", "2a", 0.75, 0.25, 0], ["Ge", "2c", 0.25, 0.25, 0.7217]], "relaxed_in": "r²SCAN", "starting_structure": "a calculated one from the Alexandria database"}, "values": {"unscreened_plasma_energy_of_free_electrons_eV": 3.03, "least_unscreened_plasma_energy_over_polarisations_eV": 1.88, "polarisation_of_plasmon_and_onset": "across c", "lowest_plasmon_eV": 16.16, "interband_onset_eV": null, "reflectance_percent": {"450 nm": 51, "550 nm": 52, "633 nm": 49, "650 nm": 47}, "permittivity_at_633_nm": {"ε1": 8.2, "ε2": 20}, "dip_in_reflectance": {"wavelength_nm": 700, "reflectance_percent": 45}, "interband_ε2": {"0.5 eV": 35, "0.75 eV": 26, "1 eV": 26, "1.25 eV": 25, "1.5 eV": 22, "2 eV": 20, "3 eV": 12, "5 eV": 8.8}, "colour_CIELAB": {"L*": 77, "a*": -4, "b*": 0, "C*": 4}, "sunlight_absorbed_by_an_opaque_piece_percent": 48, "daylight_through_a_10_nm_film_percent": 21, "width_of_hyperbolic_range_eV": 0.0, "absorption_of_a_small_sphere_in_water_um2_per_um3": {"400 to 700 nm": 15, "700 to 1350 nm": 5.6}, "mean_interband_ε2_from_800_to_2500_nm": 27}, "ground_state": {"method": "r²SCAN", "program": "dft", "energy_above_hull_meV_per_atom": 64, "magnetic_order": "none"}, "notes_on_the_results": {"notes": ["The free electrons' plasma energy is 3.03 eV (3.5 across c and 1.9 along c). The plasmon is given for light polarised across c, where the crystal conducts best. That polarisation's ε₁ first rises through zero at 0.78 eV, but with an ε₂ of 32 that is too damped to count as a plasmon. The lowest zero that is sharp, or has little loss, is the plasmon at 16.16 eV.", "Up to 8 eV, the mean ε₂ of the transitions between bands has a local peak of 23 at 2.3 eV. For light polarised across c, the ε₂ of the transitions between bands is already over 1 at 0.3 eV, the lowest energy that is looked at, so no onset is given. A clear window, in which it stays under 1 just above the plasmon, is looked for only where the plasmon lies under 5 eV.", "At 633 nm, by axis, ε is 8.6 + 16i across c and 7.4 + 30i along c. Depending on the polarisation, it reflects 45% across c and 57% along c, a contrast of 12 points.", "Between 0.5 and 5 eV, a small sphere of it in water absorbs with its most prominent peak at 1.68 eV, where its cross-section for each volume is 9.5 μm² per μm³ and ε is 1.3 + 14i for the polarisation that absorbs most. By 5 eV that cross-section has risen further, to 50. The sphere's plasmon needs ε₁ near −3.5 and a small ε₂.", "From 5.33 eV to 6.74 eV, ε₁ is negative for one polarisation and positive for another, and that is the widest of several such stretches. But to count as hyperbolic it has to be larger in size than ε₂ in both, and no such range is 0.05 eV wide. Within that stretch it comes nearest at 5.92 eV, where ε is −2.4 + 9.8i across c and 2.6 + 9.6i along c."]}, "run_times": {"this_property": ["r²SCAN single point with independent-particle optics (6 atoms, 486 k-points, 95 bands, k·p interpolation between the k-points): 49 s on 4 vCPUs (AMD EPYC)."]}}